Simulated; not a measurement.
{"formula": "Na2MnSiO4", "space_group": "Pc", "property": "piezoelectric response", "method": {"name": "r²SCAN+U (U = 1.7 eV on Mn), from the Berry phases and stresses of strained cells, the Born charges and the vibrations at Γ, at 0 K, with those charges from Berry phases, and with the electronic permittivity in HSE06, in its magnetic order", "program": "dft", "known_error": "In our tests of r²SCAN on three crystals like wurtzite, d₃₃ was 2 to 20% from the measured one, and a soft crystal's coefficients, or those whose electrons' and atoms' parts largely cancel, can be much further off; none of those tests was on a magnet."}, "notes": ["Perturbation theory here doesn't take r²SCAN with spin, so the electronic permittivity, on which k² and g rest in part, is HSE06's. In our tests HSE06's electronic permittivity was 5% below the measured one in MnO, and 7 to 25% below PBEsol+U's in four oxides.", "The coefficients are the independent ones of one domain, in Voigt's notation, with x along a and y in the plane of a and b. e is for a held strain, and d for a free crystal. Both change sign in the inverted crystal.", "The remaining notes are on the crystal's structure and ground state.", "In our tests on oxides of divalent Mn or Ni, the gap in r²SCAN with a U was mostly too narrow, by up to 1.8 eV.", "r²SCAN+U can choose the wrong magnetic order, or give one to a crystal that really has none."], "values": {"largest_longitudinal_e_C_per_m2": 0.82, "largest_longitudinal_d_pC_per_N": 13.1, "largest_shear_d_pC_per_N": 19.2, "size_of_hydrostatic_d_pC_per_N": 1.3, "largest_longitudinal_g_mV_m_per_N": 188, "largest_thickness_coupling_k2_percent": 9.7, "largest_shear_thickness_coupling_k2_percent": 17.9, "largest_clamped_film_e31f_C_per_m2": 0.87, "largest_harvesting_figure_GPa": 12.8, "e_C_per_m2": {"e11": -0.82, "e12": 0.38, "e13": 0.43, "e15": 0.02, "e24": 0.0, "e26": 0.3, "e31": -0.02, "e32": -0.01, "e33": 0.0, "e35": 0.31}, "d_pC_per_N": {"d11": -13.1, "d12": 2.4, "d13": 9.4, "d15": 0.3, "d24": 0.0, "d26": 12.7, "d31": -0.2, "d32": 0.0, "d33": 0.1, "d35": 7.6}, "elastic_constants_GPa": {"C11": 116, "C12": 46.2, "C13": 62.0, "C22": 118, "C23": 74.1, "C33": 114, "C44": 36.2, "C55": 40.0, "C66": 23.7, "C15": -0.5, "C25": -1.5, "C35": 0.8, "C46": 0.3}}, "structure": {"cell": {"a": 5.327, "b": 5.636, "c": 8.753, "beta": 127.24}, "sites": [["Na", "2a", 0, 0.1642, 0], ["Na", "2a", 0.2517, 0.3187, 0.7554], ["Mn", "2a", 0.7369, 0.3181, 0.2472], ["Si", "2a", 0.4858, 0.1843, 0.5016], ["O", "2a", 0.1601, 0.2036, 0.4811], ["O", "2a", 0.4206, 0.2959, 0.3075], ["O", "2a", 0.5884, 0.0953, 0.0224], ["O", "2a", 0.7641, 0.3312, 0.6946]], "relaxed_in": "r²SCAN+U (U = 1.7 eV on Mn)", "starting_structure": "a calculated one from the Open Quantum Materials Database"}, "ground_state": {"method": "r²SCAN+U", "program": "dft", "energy_above_hull_meV_per_atom": 0, "magnetic_order": "antiferromagnetic"}, "notes_on_the_results": {"notes": ["The longitudinal e is largest in size along a, at −0.82 C/m². Of that, +0.31 comes from the electrons with the atoms held, and −1.13 from the atoms' shifts.", "A plate's most nearly longitudinal thickness vibration has a coupling k² of up to 9.7%, with the plate's normal along a. Along it, the static permittivity with the cell held is 6.1, and the stiffness against stretching is 116 GPa. A shear thickness vibration's k² is up to 17.9%, with the normal along (x, y, z) = (0.83, 0.00, 0.56). Its motion is along (x, y, z) = (−0.58, 0.00, 0.81), with an e of 0.57 C/m² in size and a stiffness at zero field of 28.5 GPa. The static permittivity along that normal is 5.8.", "In a film that its substrate holds in the plane, the transverse coefficient e₃₁,f, which is the charge on its faces for a stretch in the plane, is up to 0.87 C/m² in size, with the film's normal along a. With that normal, e₃₁,f is +0.87 C/m² for a stretch along (x, y, z) = (0.00, 0.00, 1.00), against +0.70 for one across that. Of the +0.87, −0.36 comes from the electrons with the atoms held, and +1.23 from the atoms' shifts. The harvesting figure e₃₁,f²/ε is up to 12.8 GPa, with the normal along a, where the film's relative permittivity is 6.8.", "In size, the largest longitudinal d is 13.1 pC/N, along a. The largest voltage coefficient g of a plate with electrodes on its faces, which is d over the free crystal's permittivity, both along its normal, is 188 mV m/N, along a. The largest shear coefficient of any cut is 19.2 pC/N in size, with the field along (x, y, z) = (0.84, 0.00, 0.54), and the shear in a plane that contains the field. The hydrostatic coefficient, which is the polarisation that an equal pressure on all sides gives, is 1.3 pC/N in size.", "For comparison, the crystal was relaxed again and calculated wholly in PBEsol, with a U of 3.9 eV on Mn. Its volume there is 0.7% larger. Its gap on the k-mesh is then 2.78 eV. That gives a largest longitudinal e of 0.78 C/m² and d of 12.5 pC/N. That relaxation, and any run in PBEsol with phonons or Berry phases, count in this record's times, but not in its values."]}, "run_times": {"this_property": ["r²SCAN+U finite-difference Γ-point phonons with their ground state (32 atoms, 3×3×3 k-mesh, spin-polarised): 29 min on 16 vCPUs (Intel Xeon).", "r²SCAN+U single point with Berry-phase polarisation, 58 runs (32 atoms, spin-polarised): from 12 s to 51 s (both of those: 3×3×3 k-mesh) on 16 vCPUs, summing to 30 min.", "HSE06 single point (32 atoms, 8 k-points, spin-polarised): 1.9 min on 16 vCPUs (Intel Xeon).", "HSE06 DFPT permittivity and Born charges with their ground state (32 atoms, 8 k-points, further k-points of its own for the field's response, spin-polarised): 7.2 min on 32 vCPUs (Intel Xeon).", "PBEsol+U single point (32 atoms, 3×3×3 k-mesh, spin-polarised): 37 s on 4 vCPUs (AMD EPYC).", "PBEsol+U single point (32 atoms, 120 k-points, spin-polarised): 29 s on 16 vCPUs (AMD EPYC).", "PBEsol+U relaxation (32 atoms, 3×3×3 k-mesh, spin-polarised, 5 steps): 18 s on 16 vCPUs (AMD EPYC).", "PBEsol+U single point with band energies, 2 runs (32 atoms, 120 k-points, spin-polarised): 35 s (bands at 10 k-points) and 43 s (bands at 44 k-points) on 16 vCPUs (AMD EPYC).", "PBEsol+U DFPT Γ-point phonons, permittivity and Born charges with their ground state (32 atoms, 36 k-points, further k-points of its own for the field's response, spin-polarised): 2.1 min on 16 vCPUs (AMD EPYC).", "PBEsol+U single point with Berry-phase polarisation, 9 runs (32 atoms, 48 k-points, spin-polarised): 7 to 45 s each on 16 vCPUs, summing to 3.1 min.", "Together these used 22 vCPU-hours."]}}